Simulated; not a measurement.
{"formula": "NiIrAu", "space_group": "P4/nmm", "property": "magnetocrystalline anisotropy and orbital moments", "method": {"name": "r²SCAN with spin–orbit coupling, in the projected form, by second variation, summed by tetrahedra", "program": "dft", "known_error": "On 20 ferromagnetic metals in our tests, given their measured structures and orders, it had the measured easy direction for 16 and the anisotropy constant within a factor of two for 10, but another order can reverse its sign. r²SCAN has no unique form for spins that can tilt. On 60 random magnets with small cells, in the DFT code but with smearing, older PAW data and coarser k-meshes, the spin–orbit part in its multicollinear form, which we trust less, differed from the projected form's by a median of 21%, and had the other sign for 6. In the projected form, second variation came within 10% of self-consistent runs for 56 of the 58 of those that had both."}, "notes": ["With so heavy an element, second variation can be a third off a self-consistent result.", "The anisotropy is for 0 K, and includes the dipolar energy. We haven't tested the orbital moments against measurements.", "The remaining notes are on the crystal's structure and ground state.", "r²SCAN can give a metal moments that are too large, or that the real one lacks, and can choose the wrong order."], "values": {"anisotropy_constant_MJ_per_m3": 2.1, "anisotropy_energy_meV_per_magnetic_atom": 0.56, "easy_axis": "c", "direction_is_clear_of_the_k_point_error": true, "orbital_moments_μB": {"spins along c": {"Ni": 0.037, "Ir": 0.07}, "spins along a": {"Ni": 0.035, "Ir": 0.048}}}, "structure": {"origin_choice": 2, "cell": {"a": 2.735, "c": 11.349}, "sites": [["Ni", "2c", 0.25, 0.25, 0.2316], ["Ir", "2c", 0.25, 0.25, 0.9173], ["Au", "2c", 0.25, 0.25, 0.6015]], "relaxed_in": "r²SCAN", "starting_structure": "a calculated one from the Alexandria database"}, "ground_state": {"method": "r²SCAN", "program": "dft", "energy_above_hull_meV_per_atom": 68, "magnetic_order": "antiferromagnetic"}, "notes_on_the_results": {"notes": ["In the calculated order, spins are parallel out to 5.47 Å, and opposed in all of the Ni–Ni pairs at 5.60 Å and in none at 6.12 Å. The real crystal's pattern can be another.", "Spin–orbit coupling is added to the collinear state by second variation. In r²SCAN the spin moments within atomic spheres are Ni ±0.71, Ir ±0.32 μB. The magnetic atoms are taken to be those of Ni.", "The easy axis is c. Spins at right angles to it, along a, cost 0.56 meV per magnetic atom more, so K = 2.10 MJ/m³, to within about 0.22 from the k-points and how they are summed.", "In meV per magnetic atom, the energy along a less that along c is made of +0.56 from spin–orbit coupling in second variation with smearing, +0.01 from removing the smearing and −0.01 from the dipolar fields between the atoms (without a sample's shape). Half the change in each element's spin–orbit energy is Ni −0.13, Ir +0.65, Au −0.06. That splits what two elements cause together equally between them, and would add up to the first part if second order were exact.", "Orbital moments are means over a site's atoms, projected on orthogonalised (Löwdin) atomic orbitals, in second variation, and positive where parallel to the atom's spin.", "The dipolar part is summed over the spin density of the run without spin–orbit coupling. It leaves out each atom's field on itself, taking an atom to be all the points that lie nearest to it.", "In its projected form, r²SCAN sees the spin density only along the direction that is being tested, so a tilt of the spins away from that direction has no exchange field.", "The finest k-mesh has 6,534 points. The directions' energies are summed on it by tetrahedra, which have no smearing but converge more slowly with the k-mesh. The density, the spin and orbital moments and the elements' shares have a Gaussian smearing of 0.1 eV. The PAW data and the cutoff, of 627 eV, are the defaults of the DFT code."]}, "run_times": {"this_property": ["r²SCAN single point (12 atoms, 242 k-points, spin-polarised): 16 s on 8 vCPUs (Intel Xeon).", "NumPy and SciPy, dipolar sum over the spin density: 3 s on 8 vCPUs (Intel Xeon).", "r²SCAN single point with force-theorem magnetic anisotropy, continued from the converged state, 3 runs (12 atoms, 242 k-points, spin-polarised): from 70 s to 7.6 min (6,534-point k-mesh for the non-self-consistent bands) on 8 vCPUs (Intel Xeon), summing to 12 min.", "Together these used 99 vCPU-minutes."]}}